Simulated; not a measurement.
{"formula": "Tl2Hg3S4", "space_group": "C2/c", "property": "relaxed structure and ground state", "method": {"name": "AM05", "program": "VASP 6.6.1", "in_general": "The crystal is relaxed with density functional theory in VASP, a plane-wave PAW code, using AM05, a GGA functional, with spin. DFT starts from a learned potential's guess (PET-MAD or PET-OMat) where that lies near the starting structure, and from the starting structure too where the guess goes far. A few collinear magnetic orders are tried wherever a moment survives, and the relaxation keeps the starting symmetry unless such an order lowers it. All this is at 0 K, for perfectly ordered crystals, without zero-point energy, spin–orbit coupling, a Hubbard U or long-range dispersion forces. VASP gives the energies, forces and stresses, and our own optimiser moves the atoms and the cell, with the stress corrected for the finite cutoff.", "caveats": ["Spin–orbit coupling, which is left out, may narrow this gap. In our tests on 202 insulators with thallium, pooled over methods from PBE and r²SCAN to hybrids and G₀W₀, it took 0.15 eV off the gap in the median, and up to 1.0."]}, "values": {"volume_Å3_per_atom": 27.03, "density_g_per_cm3": 7.77, "band_gap_eV": 1.67, "least_direct_gap_eV": 1.86, "magnetic_order": "none"}, "structure": {"cell": {"a": 11.831, "b": 6.659, "c": 13.374, "beta": 112.59}, "sites": [["Tl", "8f", 0.1918, 0.0684, 0.0615], ["Hg", "4e", 0, 0.1103, 0.25], ["Hg", "8f", 0.0577, 0.3985, 0.6523], ["S", "8f", 0.075, 0.3314, 0.4206], ["S", "8f", 0.174, 0.1264, 0.7496]], "relaxed_in": "AM05", "starting_structure": "a measured one from the Crystallography Open Database", "before_relaxation": {"space_group": "C2/c", "cell": {"a": 11.493, "b": 6.695, "c": 12.937, "beta": 114.98}, "sites": [["Tl", "8f", 0.174, 0.0785, 0.0494], ["Hg", "4e", 0, 0.1252, 0.25], ["Hg", "8f", 0.0616, 0.3869, 0.6522], ["S", "8f", 0.0871, 0.3527, 0.4256], ["S", "8f", 0.1787, 0.1093, 0.7566]]}}, "measured": ["Measured at an unlisted temperature: a = 11.493 Å, b = 6.695 Å, c = 12.937 Å and β = 114.98° (Johnsen et al., Chemistry of Materials, 2011; COD 4000817). The relaxed volume is 7.8% larger. In the measured cell, the relaxed fractional coordinates put every atom within 0.21 Å of its measured place."], "notes_on_the_results": {"notes": ["Relaxed Tl₂Hg₃S₄: space group C2/c, 18 atoms in the primitive cell, 27.03 Å³ per atom, 7.77 g/cm³", "Neighbours: Tl has 4 S at 2.91 to 3.25 Å and 1 Tl at 3.49 Å [TlS₄, all to one side, with angles of 77 to 165°; 1 more S at 3.70 Å]. Hg1 has 4 S (2 at 2.57 and 2 at 2.59 Å) [HgS₄ tetrahedron]. Hg2 has 4 S (2 at 2.34, 1 at 3.21 and 1 at 3.30 Å, the nearest two 169° apart) [HgS₄, with angles of 82 to 169°; 2 more S at 3.91 to 3.95 Å]. S1 has 3 Hg (1 at 2.34, 1 at 2.57 and 1 at 3.21 Å, the nearest two 97° apart) and 2 Tl at 3.11 and 3.25 Å. S2 has 2 Hg at 2.34 and 2.59 Å (100° apart) and 2 Tl at 2.91 and 3.15 Å. The shortest Hg–Hg distance is 3.38 Å and Tl–Hg 3.84 Å.", "Elemental S couldn't be calculated in AM05, so there is no formation energy.", "Magnetism: no moments survive from a start with parallel spins.", "Band gap (AM05): 1.67 eV, indirect, from the zone-boundary point k = (0.5, 0.5, 0) to Γ. The least direct gap is 1.86 eV, at a point near k = (0.99, 0.31, 0). Spin–orbit coupling, which is left out, may narrow this gap. In our tests on 202 insulators with thallium, pooled over methods from PBE and r²SCAN to hybrids and G₀W₀, it took 0.15 eV off the gap in the median, and up to 1.0. Here k is in the reciprocal axes of the conventional cell."]}, "run_times": {"this_calculation": ["VASP, AM05 single point (18 atoms, 15 k-points, spin-polarised, light settings): 63 s on 32 vCPUs (AMD EPYC).", "The learned potential PET-OMat, finite-difference Hessian to precondition DFT's relaxation, 2 runs (18 atoms): 9 to 10 s each on 4 vCPUs (AMD EPYC).", "VASP, AM05 relaxation, 2 runs (18 atoms): 4.8 min (15 k-points, 6 steps) and 7.2 min (50 k-points, 3 steps) on 32 vCPUs.", "VASP, AM05 single point with band energies (18 atoms, 24 k-points, bands at 238 k-points): 16 min on 32 vCPUs (AMD EPYC).", "Together these used 15 vCPU-hours."]}}